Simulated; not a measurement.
{"material": "amorphous Si₂₄S₇₆", "family": "selector and phase-change alloys", "design": {"base": "S", "second": "Si", "second_percent": 24, "third": null, "third_percent": 0, "fourth": null, "fourth_percent": 0}, "nominal_atomic_percent": {"S": 76.0, "Si": 24.0}, "method": "One cell of this glass, which learned potentials quenched from the melt and DFT then relaxed. One cell's values scatter about the glass's. The melts were cooled under a load, which was chosen to bring six trial glasses near their measured densities. So fast a quench leaves more disorder than a real glass has, and the composition may really crystallise or unmix. VASP then calculated the cells in r²SCAN+rVV10 at one k-point, without spin. A learned potential proposes how the ions follow a strain or a field, and directions in which it slides are pinned. That can leave one cell's modulus a fifth too high. The moduli are Voigt's averages, an upper bound. Neighbours are counted within 0.4 Å of the sum of their covalent radii but not across four-membered rings, and their means are over the atoms. The mean bond length averages each kind of bond's median. The formation energy is from the elements' crystals and molecules, with no correction. The electrons' responses are plain r²SCAN's. The spectrum is of independent electrons on a finer mesh, with the empty bands raised by HSE06's shift. Tauc's line is fitted where α is 100,000 to 400,000 per cm. The index is at 1550 nm, from that spectrum alone. The index leaves out the defects' absorption, below the Tauc gap or under 0.25 eV in r²SCAN. A nearly gapless cell's index can be a fifth from the others'.", "check_against_measurements": {"summary": "Against measurements on chalcogenide films and glasses, this method's mean error, and its root-mean-square error in a change, were: density 3% low and 4% (32 cases, and 1 with no value); Young's modulus 14% low and 20% (32 cases); index 7% high and 11% (18 cases); dielectric constant κ 4% high and 24% (8 cases, and 2 with no value); Tauc gap 22% low and 29% (27 cases). Over amorphous materials of all sorts, they were 1% high and 2% for 50 bond lengths, and 1% high and 13% for 53 coordination numbers. Between like materials the Tauc gap did no better than predicting no change. There were too few cases to judge dielectric constant κ. No formation energy or thermal conductivity was compared.", "properties": {"density": {"bar": "met", "least_change_taken_as_resolved": "10%"}, "Young's modulus": {"bar": "missed, with an error in a change of 20%, against a bar of 13% and 44% for predicting no change", "least_change_taken_as_resolved": "22%"}, "refractive index": {"bar": "missed, with an error in a change of 11%, against a bar of 3.5% and 22% for predicting no change", "least_change_taken_as_resolved": "13%"}, "mean bond length": {"bar": "missed, with an error in a change of 2.7% among films, against a bar of 2% and 22% for predicting no change", "least_change_taken_as_resolved": "4%"}, "mean coordination number": {"bar": "missed, with an error in a change of 13% (15% among films), against a bar of 10% and 69% for predicting no change", "least_change_taken_as_resolved": "17%"}}, "failed": {"Tauc gap, between like materials": "an error in a change of 29%, against a bar of 9% and 24% for predicting no change"}}, "atoms_in_the_cell": {"S": 76, "Si": 24}, "density_g_per_cm3": 1.877, "mean_coordination": 2.48, "mean_bond_length_angstrom": 2.118, "formation_energy_ev_per_atom": -0.452, "static_dielectric_constant": 4.48, "refractive_index": 1.883, "tauc_gap_ev": 3.001, "electronic_dielectric_constant": 3.671, "hse06_gap_between_levels_at_gamma_ev": 3.099, "failures": ["It gave no elastic constants. They came out unstable, which this method's noise can cause."], "structure_from_the_learned_potential": {"cubic_cell_side_angstrom": 14.047, "positions_angstrom": {"S": [[6.724, 4.439, 11.232], [8.614, 8.041, 13.333], [6.462, 9.774, 6.36], [10.12, 7.063, 7.685], [1.873, 9.815, 9.018], [3.606, 5.593, 12.046], [11.113, 3.179, 3.017], [6.544, 9.124, 2.223], [11.482, 7.371, 11.058], [4.75, 12.026, 11.4], [0.38, 5.785, 13.07], [1.301, 8.242, 5.377], [3.233, 2.527, 3.286], [7.422, 8.026, 5.735], [12.995, 3.87, 2.539], [7.712, 11.818, 0.116], [6.722, 4.966, 7.473], [12.525, 5.966, 13.917], [1.008, 0.358, 8.125], [12.889, 5.815, 1.875], [2.104, 9.724, 11.002], [10.689, 13.382, 5.052], [3.298, 7.582, 2.272], [7.235, 1.559, 9.039], [0.838, 1.761, 0.058], [3.483, 10.422, 3.79], [12.494, 10.869, 11.729], [12.861, 8.791, 8.049], [12.345, 1.835, 9.393], [0.248, 0.722, 3.501], [7.3, 3.165, 2.011], [7.994, 12.922, 7.495], [0.455, 5.315, 9.768], [4.116, 0.701, 9.941], [1.349, 12.536, 7.302], [6.288, 2.198, 5.101], [11.774, 1.922, 12.92], [8.732, 5.075, 4.198], [6.169, 6.024, 0.334], [4.397, 7.703, 7.393], [9.771, 10.39, 10.02], [3.517, 13.879, 5.064], [12.311, 12.449, 8.633], [3.687, 3.0, 6.807], [5.711, 9.131, 8.146], [9.428, 0.092, 1.744], [10.071, 10.306, 6.436], [8.823, 6.249, 2.481], [5.715, 0.305, 1.419], [13.287, 11.046, 5.288], [2.524, 13.334, 1.731], [10.606, 4.38, 4.634], [13.119, 13.103, 0.531], [9.702, 3.122, 10.54], [0.24, 4.377, 11.594], [4.285, 10.533, 0.369], [3.675, 7.544, 12.778], [5.034, 5.51, 4.749], [6.966, 9.088, 12.639], [4.62, 2.913, 13.693], [10.552, 10.907, 2.947], [7.741, 1.48, 12.903], [0.226, 13.668, 11.392], [10.2, 9.35, 13.477], [7.46, 12.442, 3.696], [8.559, 0.845, 7.56], [4.008, 8.782, 11.23], [2.841, 11.507, 8.211], [6.642, 12.438, 10.642], [5.926, 13.059, 7.253], [12.709, 5.237, 8.73], [4.154, 13.911, 11.866], [0.233, 9.258, 2.478], [10.03, 13.592, 11.096], [11.873, 7.854, 4.717], [9.37, 4.594, 13.583]], "Si": [[13.417, 0.599, 13.101], [6.388, 10.173, 0.357], [5.911, 6.61, 6.33], [11.208, 11.939, 10.369], [0.604, 0.167, 1.467], [7.893, 4.949, 1.035], [5.959, 13.916, 9.227], [11.214, 11.309, 4.938], [5.503, 3.904, 6.106], [5.389, 4.734, 12.877], [4.189, 1.839, 5.075], [2.083, 8.837, 3.487], [10.985, 1.481, 10.999], [11.834, 7.163, 8.968], [2.385, 0.57, 3.423], [11.249, 8.552, 6.656], [13.591, 9.083, 4.486], [4.437, 9.401, 2.184], [7.488, 13.217, 1.708], [10.968, 9.401, 11.495], [9.556, 12.763, 3.36], [13.43, 0.026, 9.464], [6.407, 2.054, 0.43], [8.342, 3.392, 12.159]]}}, "structure_relaxed_by_dft": {"cubic_cell_side_angstrom": 14.012, "positions_angstrom": {"S": [[6.776, 4.422, 11.125], [8.555, 8.068, 13.328], [6.442, 9.783, 6.424], [10.004, 7.038, 7.694], [1.848, 9.72, 8.928], [3.644, 5.595, 11.83], [10.884, 3.178, 2.901], [6.485, 9.114, 2.164], [11.364, 7.345, 11.058], [4.862, 12.062, 11.289], [0.313, 5.976, 13.009], [1.258, 8.13, 5.331], [3.262, 2.459, 3.303], [7.358, 8.04, 5.714], [12.795, 3.794, 2.471], [7.672, 11.803, 0.113], [6.757, 4.97, 7.431], [12.488, 6.131, 13.953], [1.194, 0.272, 8.251], [12.857, 5.768, 1.922], [2.203, 9.857, 10.916], [10.652, 13.33, 5.051], [3.239, 7.557, 2.177], [7.342, 1.587, 8.839], [0.858, 1.733, 0.153], [3.439, 10.341, 3.788], [12.499, 10.801, 11.726], [12.788, 8.698, 8.039], [12.432, 1.79, 9.414], [0.296, 0.659, 3.599], [7.25, 3.216, 1.962], [7.952, 12.792, 7.455], [0.367, 5.282, 9.794], [4.28, 0.888, 10.014], [1.337, 12.501, 7.222], [6.343, 2.243, 5.053], [11.796, 1.944, 12.917], [8.581, 5.153, 4.123], [6.146, 6.05, 0.224], [4.383, 7.691, 7.458], [9.76, 10.399, 10.017], [3.639, 13.776, 5.059], [12.382, 12.384, 8.653], [3.751, 2.906, 6.83], [5.711, 9.118, 8.194], [9.402, 0.098, 1.744], [10.023, 10.273, 6.448], [8.748, 6.311, 2.424], [5.697, 0.357, 1.388], [13.238, 10.948, 5.291], [2.514, 13.229, 1.767], [10.4, 4.316, 4.568], [13.052, 13.071, 0.624], [9.765, 3.116, 10.511], [0.212, 4.436, 11.648], [4.22, 10.56, 0.357], [3.585, 7.495, 12.662], [4.915, 5.52, 4.805], [6.928, 9.09, 12.571], [4.621, 2.938, 13.562], [10.498, 10.86, 2.951], [7.766, 1.494, 12.858], [0.242, 13.577, 11.474], [10.145, 9.366, 13.473], [7.414, 12.434, 3.685], [8.574, 0.724, 7.375], [4.023, 8.878, 11.247], [2.795, 11.291, 7.944], [6.793, 12.588, 10.726], [5.882, 12.938, 7.364], [12.573, 5.171, 8.78], [4.147, 13.867, 11.84], [0.168, 9.185, 2.461], [10.078, 13.562, 11.096], [11.771, 7.784, 4.715], [9.371, 4.619, 13.525]], "Si": [[13.399, 0.588, 13.159], [6.318, 10.182, 0.318], [5.871, 6.613, 6.348], [11.239, 11.902, 10.372], [0.607, 0.129, 1.555], [7.853, 4.98, 0.966], [6.056, 13.96, 9.254], [11.168, 11.251, 4.935], [5.503, 3.899, 6.099], [5.406, 4.746, 12.731], [4.261, 1.79, 5.071], [2.034, 8.765, 3.449], [11.04, 1.474, 10.994], [11.722, 7.115, 8.974], [2.436, 0.499, 3.463], [11.164, 8.496, 6.658], [13.509, 8.987, 4.47], [4.376, 9.381, 2.137], [7.454, 13.211, 1.7], [10.927, 9.387, 11.492], [9.518, 12.724, 3.354], [13.501, 13.985, 9.513], [6.394, 2.087, 0.374], [8.374, 3.393, 12.101]]}}, "run_times": ["melt and quench on a learned NEP in LAMMPS, and an anneal on PET-MAD-S 1.6, 6 runs (100 atoms): 703 to 1,522 s each on 4 vCPUs (AMD EPYC, Intel Xeon).", "r²SCAN+rVV10 relaxation in VASP, 6 runs (100 atoms): 220 to 1,045 s each on 16 vCPUs (AMD EPYC, Intel Xeon).", "r²SCAN response to a field in VASP, 4 runs (100 atoms): 855 to 1,956 s each on 16 vCPUs (AMD EPYC, Intel Xeon).", "r²SCAN+rVV10 force constants in VASP, 4 runs (100 atoms): 441 to 640 s each on 16 vCPUs (AMD EPYC, Intel Xeon).", "r²SCAN+rVV10 elastic constants in VASP, 5 runs (100 atoms): 710 to 1,069 s each on 16 vCPUs (AMD EPYC, Intel Xeon).", "HSE06 levels in VASP, 4 runs (100 atoms): 120 to 160 s each on 16 vCPUs (AMD EPYC, Intel Xeon).", "r²SCAN optical spectrum in VASP, 4 runs (100 atoms): 339 to 456 s each on 16 vCPUs (Intel Xeon).", "r²SCAN+rVV10 elastic constants in VASP, with no result: 796 s on 16 vCPUs (Intel Xeon)."]}